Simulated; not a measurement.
{"material": "amorphous Hf₀.₇Sr₀.₃O₁.₇ on 4H-SiC", "family": "amorphous insulators on GaN and silicon carbide", "design": {"channel": "4H-SiC", "host": "Hf", "guest": "Sr", "share": 0.3, "nitrogen": 0}, "what": "one periodic stack of amorphous Hf₀.₇Sr₀.₃O₁.₇ and 4H-SiC(0001), with two interfaces", "formula": "Hf24Sr10C120H24O70Si120", "method": "Quenched from the melt with the learned potential PET-MAD, and partly relaxed in r²SCAN with the channel's inner planes held. The barriers use this stack's line-up, HSE06 edges for the channel, and dielectric-dependent PBE0 edges for the vibrating glass. The channel is two mirrored halves, whose backs are capped with hydrogen and face each other across a gap.", "check_against_measurements": {"summary": "Barriers for holes were compared with 18 photoemission values from three groups, mostly of simple oxides on GaN. A change of insulator within one group's values was 0.63 eV off, against 1.03 eV for predicting no change, but among the metal oxides alone it was hardly better than predicting no change. Barriers for electrons failed the same check (1.6 eV off, no better than no change), and oxynitrides, the interface's own dipole and the other properties are unchecked.", "properties": {"barrier for holes": {"bar": "missed, with an error in a change of 0.63 eV, where 0.5 was allowed and predicting no change gives 1.03", "least_change_taken_as_resolved": "0.65 eV"}}, "failed": {"barrier for electrons": "an error in a change of 1.63 eV, against a bar of 0.50 and 1.60 for predicting no change"}}, "known_limit": "Against 12 measured cases on GaN and SiC, ten of this method's conduction edges were within about 0.8 eV, as often high as low. MgO's was about 3 eV too low, and that of an oxide of Al and Ti 1.5 eV too high. So a change in the barrier for electrons between insulators was no better than predicting none.", "caveats": ["By our own rule, a cell is partly crystallised if its cations' strongest Bragg peak is over half a perfect crystal's. Glassy ones have 0.15 to 0.4 of it, and some lie between.", "The hybrid's gaps of these glasses can miss those of real films by about 2 eV either way. Silica's is 9.9 eV against a measured 8.9 (Afanas'ev and Stesmans, 2000), and MgO's barriers on GaN are 2.3 eV for holes and 0.1 for electrons, against a measured 1.2 and 2.8 (Supardan and colleagues, 2019)."], "against_photoemission": "This very pair wasn't compared. In the check's HfO₂ on 4H-SiC, the insulator's conduction edge over the channel's valence edge is 0.23 eV above one group's measured value, and the barrier for holes is 0.57 eV above one group's measured value. This design may miss by another amount.", "quench_ps": 13.8, "partly_crystallised": false, "strongest_bragg_peak_of_the_cations": 0.467, "barriers_ev": {"electrons": 0.279, "holes": 2.657}, "r2scan_gap_at_one_k_point_ev": 2.947, "largest_force_left_ev_angstrom": 0.093, "structure_from_learned_potential": {"lattice_angstrom": [[9.228, 5.328, 0.0], [-9.228, 5.328, 0.0], [0.0, 0.0, 44.54]], "sites_fractional": [["Si", 0.9954, 0.4944, 0.615], ["Si", 0.159, 0.8264, 0.6162], ["Si", 0.0059, 0.0018, 0.6175], ["Si", 0.1631, 0.3311, 0.6134], ["Si", 0.3284, 0.662, 0.6158], ["Si", 0.3354, 0.1801, 0.6155], ["Si", 0.5024, 0.5062, 0.6135], ["Si", 0.665, 0.8352, 0.6155], ["Si", 0.4916, 0.0028, 0.6173], ["Si", 0.665, 0.3327, 0.6169], ["Si", 0.8314, 0.6665, 0.6156], ["Si", 0.8292, 0.1631, 0.6154], ["C", 0.1628, 0.6629, 0.6017], ["C", 0.3253, 0.0016, 0.603], ["C", 0.1659, 0.1675, 0.6007], ["C", 0.3315, 0.4996, 0.6005], ["C", 0.4945, 0.8339, 0.6026], ["C", 0.5039, 0.3382, 0.6009], ["C", 0.6687, 0.6708, 0.6007], ["C", 0.8357, 0.0003, 0.6022], ["C", 0.6623, 0.1653, 0.602], ["C", 0.8312, 0.4988, 0.602], ["C", 0.9979, 0.832, 0.6017], ["C", 0.9955, 0.3308, 0.6008], ["Si", 0.166, 0.6661, 0.5589], ["Si", 0.3315, 0.0002, 0.5596], ["Si", 0.1663, 0.1662, 0.5587], ["Si", 0.3331, 0.5002, 0.5584], ["Si", 0.4989, 0.8337, 0.5595], ["Si", 0.501, 0.3339, 0.5587], ["Si", 0.6676, 0.6678, 0.5586], ["Si", 0.8341, 0.0001, 0.5594], ["Si", 0.6656, 0.1662, 0.5593], ["Si", 0.8327, 0.4995, 0.5591], ["Si", 0.9996, 0.8334, 0.5592], ["Si", 0.9988, 0.3328, 0.5585], ["C", 0.1667, 0.5, 0.5447], ["C", 0.3333, 0.8333, 0.5447], ["C", 0.1667, 1.0, 0.5447], ["C", 0.3333, 0.3333, 0.5447], ["C", 0.5, 0.6667, 0.5447], ["C", 0.5, 0.1667, 0.5447], ["C", 0.6667, 0.5, 0.5447], ["C", 0.8333, 0.8333, 0.5447], ["C", 0.6667, 1.0, 0.5447], ["C", 0.8333, 0.3333, 0.5447], ["C", 0.0, 0.6667, 0.5447], ["C", 0.0, 0.1667, 0.5447], ["Si", 0.1667, 0.5, 0.5022], ["Si", 0.3333, 0.8333, 0.5022], ["Si", 0.1667, 1.0, 0.5022], ["Si", 0.3333, 0.3333, 0.5022], ["Si", 0.5, 0.6667, 0.5022], ["Si", 0.5, 0.1667, 0.5022], ["Si", 0.6667, 0.5, 0.5022], ["Si", 0.8333, 0.8333, 0.5022], ["Si", 0.6667, 1.0, 0.5022], ["Si", 0.8333, 0.3333, 0.5022], ["Si", 0.0, 0.6667, 0.5022], ["Si", 0.0, 0.1667, 0.5022], ["C", 0.1667, 0.6667, 0.4881], ["C", 0.3333, 0.0, 0.4881], ["C", 0.1667, 0.1667, 0.4881], ["C", 0.3333, 0.5, 0.4881], ["C", 0.5, 0.8333, 0.4881], ["C", 0.5, 0.3333, 0.4881], ["C", 0.6667, 0.6667, 0.4881], ["C", 0.8333, 0.0, 0.4881], ["C", 0.6667, 0.1667, 0.4881], ["C", 0.8333, 0.5, 0.4881], ["C", 0.0, 0.8333, 0.4881], ["C", 0.0, 0.3333, 0.4881], ["Si", 0.1667, 0.6667, 0.4457], ["Si", 0.3333, 0.0, 0.4457], ["Si", 0.1667, 0.1667, 0.4457], ["Si", 0.3333, 0.5, 0.4457], ["Si", 0.5, 0.8333, 0.4457], ["Si", 0.5, 0.3333, 0.4457], ["Si", 0.6667, 0.6667, 0.4457], ["Si", 0.8333, 0.0, 0.4457], ["Si", 0.6667, 0.1667, 0.4457], ["Si", 0.8333, 0.5, 0.4457], ["Si", 0.0, 0.8333, 0.4457], ["Si", 0.0, 0.3333, 0.4457], ["C", 1.0, 0.5, 0.4317], ["C", 0.1667, 0.8333, 0.4317], ["C", 0.0, 0.0, 0.4317], ["C", 0.1667, 0.3333, 0.4317], ["C", 0.3333, 0.6667, 0.4317], ["C", 0.3333, 0.1667, 0.4317], ["C", 0.5, 0.5, 0.4317], ["C", 0.6667, 0.8333, 0.4317], ["C", 0.5, 1.0, 0.4317], ["C", 0.6667, 0.3333, 0.4317], ["C", 0.8333, 0.6667, 0.4317], ["C", 0.8333, 0.1667, 0.4317], ["Si", 1.0, 0.5, 0.3892], ["Si", 0.1667, 0.8333, 0.3892], ["Si", 0.0, 0.0, 0.3892], ["Si", 0.1667, 0.3333, 0.3892], ["Si", 0.3333, 0.6667, 0.3892], ["Si", 0.3333, 0.1667, 0.3892], ["Si", 0.5, 0.5, 0.3892], ["Si", 0.6667, 0.8333, 0.3892], ["Si", 0.5, 1.0, 0.3892], ["Si", 0.6667, 0.3333, 0.3892], ["Si", 0.8333, 0.6667, 0.3892], ["Si", 0.8333, 0.1667, 0.3892], ["C", 0.1667, 0.6667, 0.375], ["C", 0.3333, 0.0, 0.375], ["C", 0.1667, 0.1667, 0.375], ["C", 0.3333, 0.5, 0.375], ["C", 0.5, 0.8333, 0.375], ["C", 0.5, 0.3333, 0.375], ["C", 0.6667, 0.6667, 0.375], ["C", 0.8333, 0.0, 0.375], ["C", 0.6667, 0.1667, 0.375], ["C", 0.8333, 0.5, 0.375], ["C", 0.0, 0.8333, 0.375], ["C", 0.0, 0.3333, 0.375], ["H", 0.1667, 0.6667, 0.351], ["H", 0.3333, 0.0, 0.351], ["H", 0.1667, 0.1667, 0.351], ["H", 0.3333, 0.5, 0.351], ["H", 0.5, 0.8333, 0.351], ["H", 0.5, 0.3333, 0.351], ["H", 0.6667, 0.6667, 0.351], ["H", 0.8333, 0.0, 0.351], ["H", 0.6667, 0.1667, 0.351], ["H", 0.8333, 0.5, 0.351], ["H", 0.0, 0.8333, 0.351], ["H", 0.0, 0.3333, 0.351], ["Si", 0.9999, 0.5009, 0.9999], ["Si", 0.1665, 0.8331, 0.9995], ["Si", 0.9969, 0.9993, 0.0006], ["Si", 0.1657, 0.3357, 0.0014], ["Si", 0.3343, 0.6685, 0.0015], ["Si", 0.327, 0.1671, 0.9998], ["Si", 0.4948, 0.501, 0.9992], ["Si", 0.6647, 0.843, 0.0006], ["Si", 0.4983, 0.0053, 0.9994], ["Si", 0.6641, 0.3356, 0.9973], ["Si", 0.8342, 0.6662, 0.999], ["Si", 0.8332, 0.1707, 0.0009], ["C", 0.1651, 0.6666, 0.0145], ["C", 0.3314, 0.0025, 0.0136], ["C", 0.1634, 0.1671, 0.0146], ["C", 0.3326, 0.501, 0.0151], ["C", 0.4983, 0.8387, 0.0147], ["C", 0.4978, 0.3345, 0.0127], ["C", 0.6656, 0.6704, 0.012], ["C", 0.8331, 0.0039, 0.0147], ["C", 0.6657, 0.1707, 0.0135], ["C", 0.8312, 0.4989, 0.0132], ["C", 0.9989, 0.8329, 0.0138], ["C", 0.999, 0.3354, 0.0145], ["Si", 0.1661, 0.6665, 0.0566], ["Si", 0.3331, 0.0004, 0.0562], ["Si", 0.1663, 0.1666, 0.0567], ["Si", 0.3335, 0.5, 0.0569], ["Si", 0.4997, 0.8347, 0.0567], ["Si", 0.4999, 0.3335, 0.0558], ["Si", 0.6665, 0.6673, 0.0557], ["Si", 0.8333, 0.0007, 0.0568], ["Si", 0.6664, 0.1678, 0.0561], ["Si", 0.8327, 0.4994, 0.056], ["Si", 0.9998, 0.8329, 0.0563], ["Si", 0.9998, 0.3339, 0.0568], ["C", 0.1667, 0.5, 0.0705], ["C", 0.3333, 0.8333, 0.0705], ["C", 0.1667, 1.0, 0.0705], ["C", 0.3333, 0.3333, 0.0705], ["C", 0.5, 0.6667, 0.0705], ["C", 0.5, 0.1667, 0.0705], ["C", 0.6667, 0.5, 0.0705], ["C", 0.8333, 0.8333, 0.0705], ["C", 0.6667, 1.0, 0.0705], ["C", 0.8333, 0.3333, 0.0705], ["C", 0.0, 0.6667, 0.0705], ["C", 0.0, 0.1667, 0.0705], ["Si", 0.1667, 0.5, 0.1131], ["Si", 0.3333, 0.8333, 0.1131], ["Si", 0.1667, 1.0, 0.1131], ["Si", 0.3333, 0.3333, 0.1131], ["Si", 0.5, 0.6667, 0.1131], ["Si", 0.5, 0.1667, 0.1131], ["Si", 0.6667, 0.5, 0.1131], ["Si", 0.8333, 0.8333, 0.1131], ["Si", 0.6667, 1.0, 0.1131], ["Si", 0.8333, 0.3333, 0.1131], ["Si", 0.0, 0.6667, 0.1131], ["Si", 0.0, 0.1667, 0.1131], ["C", 0.1667, 0.6667, 0.1272], ["C", 0.3333, 0.0, 0.1272], ["C", 0.1667, 0.1667, 0.1272], ["C", 0.3333, 0.5, 0.1272], ["C", 0.5, 0.8333, 0.1272], ["C", 0.5, 0.3333, 0.1272], ["C", 0.6667, 0.6667, 0.1272], ["C", 0.8333, 0.0, 0.1272], ["C", 0.6667, 0.1667, 0.1272], ["C", 0.8333, 0.5, 0.1272], ["C", 0.0, 0.8333, 0.1272], ["C", 0.0, 0.3333, 0.1272], ["Si", 0.1667, 0.6667, 0.1696], ["Si", 0.3333, 0.0, 0.1696], ["Si", 0.1667, 0.1667, 0.1696], ["Si", 0.3333, 0.5, 0.1696], ["Si", 0.5, 0.8333, 0.1696], ["Si", 0.5, 0.3333, 0.1696], ["Si", 0.6667, 0.6667, 0.1696], ["Si", 0.8333, 0.0, 0.1696], ["Si", 0.6667, 0.1667, 0.1696], ["Si", 0.8333, 0.5, 0.1696], ["Si", 0.0, 0.8333, 0.1696], ["Si", 0.0, 0.3333, 0.1696], ["C", 1.0, 0.5, 0.1836], ["C", 0.1667, 0.8333, 0.1836], ["C", 0.0, 0.0, 0.1836], ["C", 0.1667, 0.3333, 0.1836], ["C", 0.3333, 0.6667, 0.1836], ["C", 0.3333, 0.1667, 0.1836], ["C", 0.5, 0.5, 0.1836], ["C", 0.6667, 0.8333, 0.1836], ["C", 0.5, 1.0, 0.1836], ["C", 0.6667, 0.3333, 0.1836], ["C", 0.8333, 0.6667, 0.1836], ["C", 0.8333, 0.1667, 0.1836], ["Si", 1.0, 0.5, 0.2261], ["Si", 0.1667, 0.8333, 0.2261], ["Si", 0.0, 0.0, 0.2261], ["Si", 0.1667, 0.3333, 0.2261], ["Si", 0.3333, 0.6667, 0.2261], ["Si", 0.3333, 0.1667, 0.2261], ["Si", 0.5, 0.5, 0.2261], ["Si", 0.6667, 0.8333, 0.2261], ["Si", 0.5, 1.0, 0.2261], ["Si", 0.6667, 0.3333, 0.2261], ["Si", 0.8333, 0.6667, 0.2261], ["Si", 0.8333, 0.1667, 0.2261], ["C", 0.1667, 0.6667, 0.2403], ["C", 0.3333, 0.0, 0.2403], ["C", 0.1667, 0.1667, 0.2403], ["C", 0.3333, 0.5, 0.2403], ["C", 0.5, 0.8333, 0.2403], ["C", 0.5, 0.3333, 0.2403], ["C", 0.6667, 0.6667, 0.2403], ["C", 0.8333, 0.0, 0.2403], ["C", 0.6667, 0.1667, 0.2403], ["C", 0.8333, 0.5, 0.2403], ["C", 0.0, 0.8333, 0.2403], ["C", 0.0, 0.3333, 0.2403], ["H", 0.1667, 0.6667, 0.2643], ["H", 0.3333, 0.0, 0.2643], ["H", 0.1667, 0.1667, 0.2643], ["H", 0.3333, 0.5, 0.2643], ["H", 0.5, 0.8333, 0.2643], ["H", 0.5, 0.3333, 0.2643], ["H", 0.6667, 0.6667, 0.2643], ["H", 0.8333, 0.0, 0.2643], ["H", 0.6667, 0.1667, 0.2643], ["H", 0.8333, 0.5, 0.2643], ["H", 0.0, 0.8333, 0.2643], ["H", 0.0, 0.3333, 0.2643], ["O", 0.9371, 0.7373, 0.7156], ["O", 0.1481, 0.2258, 0.9147], ["Hf", 0.7318, 0.4075, 0.8038], ["Hf", 0.2573, 0.2487, 0.8126], ["O", 0.6584, 0.1147, 0.7116], ["Hf", 0.4272, 0.1885, 0.7517], ["O", 0.164, 0.338, 0.9649], ["O", 0.5903, 0.1213, 0.9088], ["O", 0.877, 0.3663, 0.9101], ["O", 0.2791, 0.028, 0.9102], ["O", 0.3096, 0.6415, 0.6531], ["O", 0.3431, 0.3044, 0.772], ["O", 0.7306, 0.6917, 0.7727], ["O", 0.0299, 0.0022, 0.6537], ["Sr", 0.4397, 0.5674, 0.75], ["O", 0.0029, 0.4977, 0.9624], ["O", 0.6616, 0.8352, 0.6516], ["O", 0.6705, 0.3325, 0.6544], ["O", 0.4462, 0.2304, 0.7092], ["O", 0.4785, 0.9307, 0.8491], ["Sr", 0.8324, 0.8608, 0.6858], ["Hf", 0.9996, 0.2994, 0.9308], ["O", 0.8632, 0.1093, 0.9087], ["Hf", 0.7643, 0.5744, 0.7397], ["Hf", 0.1106, 0.0331, 0.9274], ["O", 0.9676, 0.9122, 0.8956], ["O", 0.2244, 0.0181, 0.7444], ["O", 0.034, 0.6712, 0.9121], ["Hf", 0.5598, 0.5005, 0.8688], ["O", 0.4514, 0.6588, 0.8019], ["Hf", 0.4651, 0.1764, 0.9307], ["O", 0.3138, 0.1641, 0.9626], ["O", 0.837, 0.4578, 0.7102], ["O", 0.8364, 0.1765, 0.9635], ["O", 0.8407, 0.6628, 0.6529], ["Hf", 0.9894, 0.45, 0.743], ["Hf", 0.9307, 0.2052, 0.8072], ["O", 0.4854, 0.0449, 0.7694], ["O", 0.8927, 0.2506, 0.7634], ["O", 0.4792, 0.4987, 0.9623], ["Sr", 0.0819, 0.1803, 0.7375], ["O", 0.1472, 0.3682, 0.8153], ["Hf", 0.3289, 0.4159, 0.9282], ["Hf", 0.4247, 0.0088, 0.8142], ["O", 0.9891, 0.3267, 0.7056], ["O", 0.8698, 0.8635, 0.8312], ["Hf", 0.9794, 0.642, 0.6806], ["O", 0.1401, 0.7955, 0.6537], ["Hf", 0.1672, 0.4684, 0.6795], ["Sr", 0.2792, 0.8085, 0.7478], ["Sr", 0.6749, 0.7006, 0.9331], ["O", 0.1835, 0.4879, 0.9182], ["Hf", 0.6729, 0.0222, 0.9335], ["Hf", 0.8484, 0.5179, 0.9291], ["Hf", 0.4455, 0.7542, 0.8749], ["O", 0.8656, 0.1105, 0.8475], ["Sr", 0.2581, 0.0192, 0.6808], ["O", 0.264, 0.0565, 0.82], ["Hf", 0.4553, 0.3925, 0.6835], ["O", 0.6644, 0.8718, 0.9643], ["O", 0.1724, 0.8247, 0.9633], ["O", 0.388, 0.364, 0.8453], ["O", 0.455, 0.5769, 0.8979], ["O", 0.722, 0.9744, 0.7931], ["O", 0.4728, 0.0098, 0.6534], ["O", 0.1555, 0.331, 0.6499], ["O", 0.5801, 0.2173, 0.8209], ["O", 0.0536, 0.1165, 0.7928], ["Hf", 0.2477, 0.5964, 0.8104], ["O", 0.6585, 0.3384, 0.9597], ["O", 0.7251, 0.5444, 0.8988], ["O", 0.2496, 0.7932, 0.802], ["O", 0.2563, 0.6399, 0.8533], ["O", 0.3006, 0.4212, 0.7045], ["O", 0.8391, 0.9892, 0.7309], ["O", 0.5092, 0.0261, 0.9625], ["O", 0.3393, 0.6683, 0.9654], ["O", 0.8247, 0.1651, 0.6523], ["O", 0.6922, 0.5227, 0.8323], ["O", 0.1347, 0.619, 0.7075], ["Hf", 0.7776, 0.2666, 0.6829], ["Sr", 0.1701, 0.8324, 0.8726], ["O", 0.8774, 0.3593, 0.8201], ["O", 0.6181, 0.7273, 0.8539], ["O", 0.5134, 0.8226, 0.7369], ["O", 0.9924, 0.9932, 0.9642], ["Hf", 0.6813, 0.7774, 0.8082], ["Hf", 0.8245, 0.9377, 0.8715], ["Hf", 0.2005, 0.6796, 0.9365], ["O", 0.3509, 0.2221, 0.6517], ["O", 0.907, 0.5502, 0.7698], ["O", 0.6441, 0.8746, 0.9002], ["O", 0.6284, 0.3773, 0.7629], ["Hf", 0.6858, 0.0121, 0.7479], ["O", 0.9912, 0.4826, 0.6536], ["O", 0.5108, 0.5224, 0.6497], ["O", 0.4553, 0.336, 0.9079], ["Sr", 0.4952, 0.8451, 0.6818], ["Sr", 0.0379, 0.8811, 0.7894], ["Sr", 0.7386, 0.228, 0.8667], ["O", 0.6031, 0.5461, 0.7126], ["O", 0.3467, 0.801, 0.9066], ["O", 0.1815, 0.5423, 0.7641], ["O", 0.835, 0.6518, 0.9624]]}, "structure_after_r2scan": {"lattice_angstrom": [[9.228, 5.328, 0.0], [-9.228, 5.328, 0.0], [0.0, 0.0, 44.54]], "sites_fractional": [["Si", 0.9985, 0.4929, 0.6149], ["Si", 0.1628, 0.8263, 0.6158], ["Si", 0.0075, 0.9999, 0.6175], ["Si", 0.1648, 0.3293, 0.6129], ["Si", 0.3312, 0.6607, 0.6155], ["Si", 0.3373, 0.1778, 0.6154], ["Si", 0.5039, 0.5045, 0.6132], ["Si", 0.6683, 0.8338, 0.6154], ["Si", 0.4947, 0.002, 0.6171], ["Si", 0.6671, 0.3318, 0.6169], ["Si", 0.8351, 0.6646, 0.6158], ["Si", 0.8319, 0.1623, 0.6149], ["C", 0.1654, 0.6621, 0.6016], ["C", 0.3283, 0.0007, 0.6029], ["C", 0.1677, 0.1657, 0.6007], ["C", 0.3334, 0.4983, 0.6003], ["C", 0.4975, 0.833, 0.6027], ["C", 0.5054, 0.3368, 0.6009], ["C", 0.6713, 0.6691, 0.6008], ["C", 0.8376, 0.9992, 0.602], ["C", 0.6647, 0.1649, 0.602], ["C", 0.8336, 0.4971, 0.6021], ["C", 0.0002, 0.8307, 0.6017], ["C", 0.9976, 0.3297, 0.6004], ["Si", 0.1663, 0.6658, 0.5589], ["Si", 0.3318, 0.0, 0.5595], ["Si", 0.1665, 0.1657, 0.5586], ["Si", 0.3334, 0.4999, 0.5583], ["Si", 0.4994, 0.8334, 0.5595], ["Si", 0.5013, 0.3336, 0.5587], ["Si", 0.6683, 0.6675, 0.5587], ["Si", 0.8346, 0.9998, 0.5593], ["Si", 0.6659, 0.1662, 0.5593], ["Si", 0.8331, 0.4992, 0.5591], ["Si", 0.9999, 0.833, 0.5592], ["Si", 0.9991, 0.3326, 0.5584], ["C", 0.1667, 0.5, 0.5447], ["C", 0.3333, 0.8333, 0.5447], ["C", 0.1667, 1.0, 0.5447], ["C", 0.3333, 0.3333, 0.5447], ["C", 0.5, 0.6667, 0.5447], ["C", 0.5, 0.1667, 0.5447], ["C", 0.6667, 0.5, 0.5447], ["C", 0.8333, 0.8333, 0.5447], ["C", 0.6667, 1.0, 0.5447], ["C", 0.8333, 0.3333, 0.5447], ["C", 0.0, 0.6667, 0.5447], ["C", 0.0, 0.1667, 0.5447], ["Si", 0.1667, 0.5, 0.5022], ["Si", 0.3333, 0.8333, 0.5022], ["Si", 0.1667, 1.0, 0.5022], ["Si", 0.3333, 0.3333, 0.5022], ["Si", 0.5, 0.6667, 0.5022], ["Si", 0.5, 0.1667, 0.5022], ["Si", 0.6667, 0.5, 0.5022], ["Si", 0.8333, 0.8333, 0.5022], ["Si", 0.6667, 1.0, 0.5022], ["Si", 0.8333, 0.3333, 0.5022], ["Si", 0.0, 0.6667, 0.5022], ["Si", 0.0, 0.1667, 0.5022], ["C", 0.1667, 0.6667, 0.4881], ["C", 0.3333, 0.0, 0.4881], ["C", 0.1667, 0.1667, 0.4881], ["C", 0.3333, 0.5, 0.4881], ["C", 0.5, 0.8333, 0.4881], ["C", 0.5, 0.3333, 0.4881], ["C", 0.6667, 0.6667, 0.4881], ["C", 0.8333, 0.0, 0.4881], ["C", 0.6667, 0.1667, 0.4881], ["C", 0.8333, 0.5, 0.4881], ["C", 0.0, 0.8333, 0.4881], ["C", 0.0, 0.3333, 0.4881], ["Si", 0.1667, 0.6667, 0.4457], ["Si", 0.3333, 0.0, 0.4457], ["Si", 0.1667, 0.1667, 0.4457], ["Si", 0.3333, 0.5, 0.4457], ["Si", 0.5, 0.8333, 0.4457], ["Si", 0.5, 0.3333, 0.4457], ["Si", 0.6667, 0.6667, 0.4457], ["Si", 0.8333, 0.0, 0.4457], ["Si", 0.6667, 0.1667, 0.4457], ["Si", 0.8333, 0.5, 0.4457], ["Si", 0.0, 0.8333, 0.4457], ["Si", 0.0, 0.3333, 0.4457], ["C", 1.0, 0.5, 0.4317], ["C", 0.1667, 0.8333, 0.4317], ["C", 0.0, 0.0, 0.4317], ["C", 0.1667, 0.3333, 0.4317], ["C", 0.3333, 0.6667, 0.4317], ["C", 0.3333, 0.1667, 0.4317], ["C", 0.5, 0.5, 0.4317], ["C", 0.6667, 0.8333, 0.4317], ["C", 0.5, 1.0, 0.4317], ["C", 0.6667, 0.3333, 0.4317], ["C", 0.8333, 0.6667, 0.4317], ["C", 0.8333, 0.1667, 0.4317], ["Si", 1.0, 0.5, 0.3892], ["Si", 0.1667, 0.8333, 0.3892], ["Si", 0.0, 0.0, 0.3892], ["Si", 0.1667, 0.3333, 0.3892], ["Si", 0.3333, 0.6667, 0.3892], ["Si", 0.3333, 0.1667, 0.3892], ["Si", 0.5, 0.5, 0.3892], ["Si", 0.6667, 0.8333, 0.3892], ["Si", 0.5, 1.0, 0.3892], ["Si", 0.6667, 0.3333, 0.3892], ["Si", 0.8333, 0.6667, 0.3892], ["Si", 0.8333, 0.1667, 0.3892], ["C", 0.1667, 0.6667, 0.375], ["C", 0.3333, 0.0, 0.375], ["C", 0.1667, 0.1667, 0.375], ["C", 0.3333, 0.5, 0.375], ["C", 0.5, 0.8333, 0.375], ["C", 0.5, 0.3333, 0.375], ["C", 0.6667, 0.6667, 0.375], ["C", 0.8333, 0.0, 0.375], ["C", 0.6667, 0.1667, 0.375], ["C", 0.8333, 0.5, 0.375], ["C", 0.0, 0.8333, 0.375], ["C", 0.0, 0.3333, 0.375], ["H", 0.1667, 0.6667, 0.351], ["H", 0.3333, 0.0, 0.351], ["H", 0.1667, 0.1667, 0.351], ["H", 0.3333, 0.5, 0.351], ["H", 0.5, 0.8333, 0.351], ["H", 0.5, 0.3333, 0.351], ["H", 0.6667, 0.6667, 0.351], ["H", 0.8333, 0.0, 0.351], ["H", 0.6667, 0.1667, 0.351], ["H", 0.8333, 0.5, 0.351], ["H", 0.0, 0.8333, 0.351], ["H", 0.0, 0.3333, 0.351], ["Si", 0.0021, 0.4998, 1.0], ["Si", 0.1681, 0.832, 0.999], ["Si", 0.9983, 0.9978, 0.0006], ["Si", 0.1671, 0.3337, 0.0013], ["Si", 0.3361, 0.6671, 0.0015], ["Si", 0.3289, 0.1653, 0.9997], ["Si", 0.4955, 0.4985, 0.9993], ["Si", 0.6661, 0.8406, 0.0005], ["Si", 0.5004, 0.0033, 0.9993], ["Si", 0.666, 0.3341, 0.9975], ["Si", 0.8363, 0.6647, 0.999], ["Si", 0.8346, 0.1687, 0.0007], ["C", 0.1671, 0.6661, 0.0142], ["C", 0.333, 0.0008, 0.0133], ["C", 0.1651, 0.1657, 0.0144], ["C", 0.3336, 0.4996, 0.015], ["C", 0.4998, 0.837, 0.0146], ["C", 0.4992, 0.3329, 0.0126], ["C", 0.6669, 0.6685, 0.0117], ["C", 0.8343, 0.0022, 0.0145], ["C", 0.6673, 0.1691, 0.0133], ["C", 0.833, 0.4978, 0.0132], ["C", 0.0006, 0.8317, 0.0136], ["C", 0.0004, 0.3339, 0.0143], ["Si", 0.1664, 0.6665, 0.0565], ["Si", 0.3332, 0.9999, 0.0561], ["Si", 0.1665, 0.1662, 0.0566], ["Si", 0.3334, 0.4997, 0.0569], ["Si", 0.4999, 0.8344, 0.0567], ["Si", 0.4999, 0.333, 0.0558], ["Si", 0.6667, 0.6669, 0.0556], ["Si", 0.8335, 0.0004, 0.0567], ["Si", 0.6667, 0.1674, 0.0561], ["Si", 0.8331, 0.4991, 0.056], ["Si", 0.0002, 0.8326, 0.0562], ["Si", 0.9999, 0.3334, 0.0567], ["C", 0.1667, 0.5, 0.0705], ["C", 0.3333, 0.8333, 0.0705], ["C", 0.1667, 1.0, 0.0705], ["C", 0.3333, 0.3333, 0.0705], ["C", 0.5, 0.6667, 0.0705], ["C", 0.5, 0.1667, 0.0705], ["C", 0.6667, 0.5, 0.0705], ["C", 0.8333, 0.8333, 0.0705], ["C", 0.6667, 1.0, 0.0705], ["C", 0.8333, 0.3333, 0.0705], ["C", 0.0, 0.6667, 0.0705], ["C", 0.0, 0.1667, 0.0705], ["Si", 0.1667, 0.5, 0.1131], ["Si", 0.3333, 0.8333, 0.1131], ["Si", 0.1667, 1.0, 0.1131], ["Si", 0.3333, 0.3333, 0.1131], ["Si", 0.5, 0.6667, 0.1131], ["Si", 0.5, 0.1667, 0.1131], ["Si", 0.6667, 0.5, 0.1131], ["Si", 0.8333, 0.8333, 0.1131], ["Si", 0.6667, 1.0, 0.1131], ["Si", 0.8333, 0.3333, 0.1131], ["Si", 0.0, 0.6667, 0.1131], ["Si", 0.0, 0.1667, 0.1131], ["C", 0.1667, 0.6667, 0.1272], ["C", 0.3333, 0.0, 0.1272], ["C", 0.1667, 0.1667, 0.1272], ["C", 0.3333, 0.5, 0.1272], ["C", 0.5, 0.8333, 0.1272], ["C", 0.5, 0.3333, 0.1272], ["C", 0.6667, 0.6667, 0.1272], ["C", 0.8333, 0.0, 0.1272], ["C", 0.6667, 0.1667, 0.1272], ["C", 0.8333, 0.5, 0.1272], ["C", 0.0, 0.8333, 0.1272], ["C", 0.0, 0.3333, 0.1272], ["Si", 0.1667, 0.6667, 0.1696], ["Si", 0.3333, 0.0, 0.1696], ["Si", 0.1667, 0.1667, 0.1696], ["Si", 0.3333, 0.5, 0.1696], ["Si", 0.5, 0.8333, 0.1696], ["Si", 0.5, 0.3333, 0.1696], ["Si", 0.6667, 0.6667, 0.1696], ["Si", 0.8333, 0.0, 0.1696], ["Si", 0.6667, 0.1667, 0.1696], ["Si", 0.8333, 0.5, 0.1696], ["Si", 0.0, 0.8333, 0.1696], ["Si", 0.0, 0.3333, 0.1696], ["C", 1.0, 0.5, 0.1836], ["C", 0.1667, 0.8333, 0.1836], ["C", 0.0, 0.0, 0.1836], ["C", 0.1667, 0.3333, 0.1836], ["C", 0.3333, 0.6667, 0.1836], ["C", 0.3333, 0.1667, 0.1836], ["C", 0.5, 0.5, 0.1836], ["C", 0.6667, 0.8333, 0.1836], ["C", 0.5, 1.0, 0.1836], ["C", 0.6667, 0.3333, 0.1836], ["C", 0.8333, 0.6667, 0.1836], ["C", 0.8333, 0.1667, 0.1836], ["Si", 1.0, 0.5, 0.2261], ["Si", 0.1667, 0.8333, 0.2261], ["Si", 0.0, 0.0, 0.2261], ["Si", 0.1667, 0.3333, 0.2261], ["Si", 0.3333, 0.6667, 0.2261], ["Si", 0.3333, 0.1667, 0.2261], ["Si", 0.5, 0.5, 0.2261], ["Si", 0.6667, 0.8333, 0.2261], ["Si", 0.5, 1.0, 0.2261], ["Si", 0.6667, 0.3333, 0.2261], ["Si", 0.8333, 0.6667, 0.2261], ["Si", 0.8333, 0.1667, 0.2261], ["C", 0.1667, 0.6667, 0.2403], ["C", 0.3333, 0.0, 0.2403], ["C", 0.1667, 0.1667, 0.2403], ["C", 0.3333, 0.5, 0.2403], ["C", 0.5, 0.8333, 0.2403], ["C", 0.5, 0.3333, 0.2403], ["C", 0.6667, 0.6667, 0.2403], ["C", 0.8333, 0.0, 0.2403], ["C", 0.6667, 0.1667, 0.2403], ["C", 0.8333, 0.5, 0.2403], ["C", 0.0, 0.8333, 0.2403], ["C", 0.0, 0.3333, 0.2403], ["H", 0.1667, 0.6667, 0.2643], ["H", 0.3333, 0.0, 0.2643], ["H", 0.1667, 0.1667, 0.2643], ["H", 0.3333, 0.5, 0.2643], ["H", 0.5, 0.8333, 0.2643], ["H", 0.5, 0.3333, 0.2643], ["H", 0.6667, 0.6667, 0.2643], ["H", 0.8333, 0.0, 0.2643], ["H", 0.6667, 0.1667, 0.2643], ["H", 0.8333, 0.5, 0.2643], ["H", 0.0, 0.8333, 0.2643], ["H", 0.0, 0.3333, 0.2643], ["O", 0.9531, 0.7359, 0.7156], ["O", 0.1535, 0.2156, 0.9151], ["Hf", 0.7494, 0.4004, 0.804], ["Hf", 0.2735, 0.2389, 0.8118], ["O", 0.6774, 0.1139, 0.7117], ["Hf", 0.4481, 0.1818, 0.7512], ["O", 0.1666, 0.3343, 0.9647], ["O", 0.5975, 0.1175, 0.9083], ["O", 0.8822, 0.3609, 0.9105], ["O", 0.289, 0.0238, 0.9099], ["O", 0.3157, 0.6399, 0.6527], ["O", 0.3613, 0.2953, 0.7715], ["O", 0.7487, 0.687, 0.7731], ["O", 0.0306, 0.9972, 0.6537], ["Sr", 0.4592, 0.5601, 0.7488], ["O", 0.0082, 0.4974, 0.9623], ["O", 0.6681, 0.8331, 0.6515], ["O", 0.6708, 0.3333, 0.6549], ["O", 0.4643, 0.2242, 0.7089], ["O", 0.4988, 0.9219, 0.8477], ["Sr", 0.8348, 0.849, 0.686], ["Hf", 0.0045, 0.2916, 0.9307], ["O", 0.868, 0.1037, 0.9081], ["Hf", 0.7844, 0.5714, 0.7399], ["Hf", 0.1209, 0.025, 0.9288], ["O", 0.9814, 0.9095, 0.8955], ["O", 0.2453, 0.011, 0.7432], ["O", 0.0386, 0.6641, 0.9115], ["Hf", 0.5707, 0.4946, 0.869], ["O", 0.4684, 0.65, 0.8006], ["Hf", 0.4732, 0.1718, 0.9308], ["O", 0.3178, 0.1607, 0.9622], ["O", 0.8524, 0.4558, 0.7102], ["O", 0.8387, 0.173, 0.9631], ["O", 0.849, 0.6583, 0.6531], ["Hf", 0.0061, 0.4444, 0.7424], ["Hf", 0.9468, 0.1958, 0.8067], ["O", 0.5049, 0.0364, 0.7686], ["O", 0.9098, 0.2444, 0.7629], ["O", 0.4799, 0.4933, 0.9623], ["Sr", 0.1011, 0.1764, 0.7369], ["O", 0.164, 0.3587, 0.8138], ["Hf", 0.3322, 0.4075, 0.9282], ["Hf", 0.4417, 0.9984, 0.8132], ["O", 0.0033, 0.3239, 0.705], ["O", 0.8841, 0.8553, 0.8313], ["Hf", 0.994, 0.6419, 0.6801], ["O", 0.1488, 0.7975, 0.6534], ["Hf", 0.1844, 0.4648, 0.6794], ["Sr", 0.2995, 0.8009, 0.7467], ["Sr", 0.675, 0.6921, 0.934], ["O", 0.1875, 0.4815, 0.918], ["Hf", 0.6776, 0.0173, 0.9334], ["Hf", 0.8544, 0.5131, 0.9297], ["Hf", 0.4541, 0.746, 0.8749], ["O", 0.8807, 0.1015, 0.8471], ["Sr", 0.261, 0.0168, 0.6816], ["O", 0.2816, 0.0475, 0.8185], ["Hf", 0.4821, 0.3886, 0.6822], ["O", 0.6663, 0.8671, 0.9641], ["O", 0.1741, 0.8247, 0.9624], ["O", 0.4047, 0.3561, 0.844], ["O", 0.4601, 0.5693, 0.8973], ["O", 0.7394, 0.9701, 0.7926], ["O", 0.4779, 0.0096, 0.6533], ["O", 0.1562, 0.3268, 0.6492], ["O", 0.5976, 0.2071, 0.8191], ["O", 0.0695, 0.1066, 0.7919], ["Hf", 0.265, 0.5869, 0.8091], ["O", 0.6624, 0.3359, 0.9598], ["O", 0.7314, 0.5408, 0.8996], ["O", 0.2686, 0.7839, 0.8004], ["O", 0.2713, 0.6296, 0.8518], ["O", 0.3204, 0.4142, 0.7028], ["O", 0.8596, 0.9856, 0.7308], ["O", 0.5125, 0.022, 0.9621], ["O", 0.3434, 0.6676, 0.9653], ["O", 0.8275, 0.1647, 0.6516], ["O", 0.709, 0.5086, 0.8338], ["O", 0.1499, 0.617, 0.7069], ["Hf", 0.788, 0.2678, 0.6825], ["Sr", 0.1731, 0.8301, 0.8726], ["O", 0.895, 0.3512, 0.8196], ["O", 0.6303, 0.7185, 0.8536], ["O", 0.5365, 0.8173, 0.7353], ["O", 0.9947, 0.9917, 0.964], ["Hf", 0.6974, 0.7732, 0.8081], ["Hf", 0.8355, 0.9292, 0.8717], ["Hf", 0.2049, 0.6748, 0.9363], ["O", 0.3556, 0.2176, 0.6518], ["O", 0.9275, 0.547, 0.7696], ["O", 0.6522, 0.8676, 0.9002], ["O", 0.6479, 0.3716, 0.7626], ["Hf", 0.7056, 0.0084, 0.7472], ["O", 0.9957, 0.4794, 0.6535], ["O", 0.5125, 0.5187, 0.6495], ["O", 0.4614, 0.3306, 0.9078], ["Sr", 0.5029, 0.8456, 0.6811], ["Sr", 0.052, 0.8709, 0.7881], ["Sr", 0.7544, 0.2209, 0.8667], ["O", 0.6259, 0.5439, 0.7119], ["O", 0.3502, 0.7925, 0.9055], ["O", 0.2002, 0.532, 0.7624], ["O", 0.8396, 0.6496, 0.9623]]}, "definitions": "The barrier for holes is the channel's valence edge less the insulator's, and that for electrons is the insulator's conduction edge less the channel's. By our own rule, the glass's valence edge passes over one filled level for every 20 anions, which in oxides usually puts it 0.2 to 0.7 eV under the highest, and with nitrogen can put it further. Its conduction edge passes over up to as many empty levels that are spread over fewer than ten atoms.", "run_times": ["r²SCAN and HSE06 on the channel's crystal (8 atoms): 8 s on 16 vCPUs (Intel Xeon).", "melt, quench and vibrations of the glass with PET-MAD, 6 runs (100 atoms): 2,120 to 2,501 s each on 4 vCPUs (AMD EPYC).", "r²SCAN relaxation of the glass in the DFT code, 6 runs (100 atoms): 233 to 700 s each on 16 vCPUs (AMD EPYC, Intel Xeon).", "levels of the glass in the DFT code, once with HSE06 and twice with dielectric-dependent PBE0, 6 runs (100 atoms): 541 to 2,048 s each on 16 vCPUs (AMD EPYC, Intel Xeon).", "melt and quench of the insulator on the channel with PET-MAD, 10 runs (272 atoms): 877 to 4,091 s each on 16 vCPUs (AMD EPYC).", "r²SCAN relaxation of the stack in the DFT code, 10 runs (368 atoms): 272 to 892 s each on 16 vCPUs (AMD EPYC, Intel Xeon)."]}